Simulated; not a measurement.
{"material": "amorphous SiO₂/largely crystalline HfO₂ with an oxide layer of 75% Ce and 25% Nb", "family": "dipole layers between amorphous silica and largely crystalline hafnia", "design": {"dopant": "Nb", "codopant": "Ce", "share": 75}, "added_cations_1e14_per_cm2": {"Ce": 5.44, "Nb": 1.81}, "method": "Learned potentials made this structure. NEP89 quenched the two films, and PET-MAD relaxed them, and then, with every mass set to 25 u, melted the middle of the stack at 5000 K, held it at 3200 K for 4.5 ps, cooled it to 1400 K in 9 ps and then to 100 K, and relaxed it. r²SCAN at 500 eV (PAW, Γ point, dipole correction) then relaxed it for up to 12 steps, towards 0.12 eV/Å. Atoms tagged 0 stayed where the potentials put them, and those tagged 2 moved as one body. The undoped stacks' and crystalline oxides' values were calculated beforehand in the DFT code, with the same PAW files. A threshold shift is the vacuum step of a blank, which is the same stack with a layer of HfO₂, less this stack's.", "check_against_measurements": "This method missed its check: for six elements, differences between mean shifts were 0.32 V off, where 0.25 was allowed and predicting no change gives 0.44. That supports a large change's direction, and not its size. The other quantities are unchecked. No measured shift was compared for Ce. No measured shift was compared for Nb.", "limits": "There is no silicon channel, gate metal or fixed charge, and the layer was put at the interface by hand. The potentials have no explicit long-range electrostatics. PET-MAD's energies favour large dipoles more than r²SCAN's do, so it probably exaggerates differences between layers. The slab's free faces can set its gap. The melt's height is fixed by an assumed volume for each oxide, which the added thickness mostly repeats.", "note": "This is one small glass. Its step scatters from glass to glass by 0.6 to 1.2 V, depending on the layer, so only the mean of many is a prediction. A state's shares are as the DFT code divides it among the atoms, and another division would give other shares.", "zero_of_the_shifts": "The blank only adds HfO₂ to HfO₂, which should shift nothing, yet its vacuum step lies 0.26 ± 0.05 V from that of the stack with no layer, for an unknown cause. So the zero of these shifts is unsure by about that much, and those from the blank were mostly more negative than the measured ones.", "threshold_shift_of_all_cells_V": {"mean": -0.548, "standard_error": 0.058, "cells": 121, "mean_from_the_stack_with_no_layer": -0.285}, "r2SCAN": {"vacuum_step_hafnia_less_silica_eV": -0.79, "slab_gap_eV": 0.717, "highest_filled_state_shares": {"O": 0.95, "Si": 0.0, "Hf": 0.04, "Ce": 0.0, "Nb": 0.0}, "lowest_empty_state_shares": {"O": 0.03, "Si": 0.0, "Hf": 0.0, "Ce": 0.97, "Nb": 0.0}, "threshold_shift_V": -0.703, "largest_force_left_eV_per_angstrom": 0.1, "dopants": {"Ce": {"effective_coordination_number": 4.59, "oxygen_bond_angstrom": 2.188, "share_of_its_oxygens_on_Si": 0.24, "share_of_its_oxygens_on_Hf": 0.56}, "Nb": {"effective_coordination_number": 4.66, "oxygen_bond_angstrom": 1.912, "share_of_its_oxygens_on_Si": 0.0, "share_of_its_oxygens_on_Hf": 0.56}}, "Si_O_Si_bridges": 45, "oxygens_on_one_Si": 7, "O_O_bonds": 0}, "HSE06_on_that_structure": {"vacuum_step_hafnia_less_silica_eV": -0.832, "slab_gap_eV": 2.17}, "structure_from_the_learned_potentials": {"cell_angstrom": [10.5, 10.5, 30.0], "elements": "O Si Si O O Si Si O O Si O O Si O O O O O Si O O O O O O O O O Si O O Si O O O Si Si O O O Si O O O Si O O Si O O Si Si Si O Si O O O O Si O O Si Si Si O Si Si O O O O Hf Hf O Hf Hf O O O Hf Hf O O O O O O O O O O Hf O O O Hf Hf Hf O O O O O O Hf O Hf O O O O O O O O O Hf Hf Hf O O O Hf O O O Hf O O Hf Hf Hf O O Hf O O Hf O O Hf O Hf Ce O Ce O O O O O O Ce Ce O O Ce O Ce O O O O O Nb O O Nb", "tags": "1000101111101001001100001010101011101111000010000101110001101010001001101211121122121222121222211212211122211212112222212111111212112122221111221111111111111111111111111", "positions_angstrom": [[3.521, 8.744, 11.444], [2.773, 7.508, 6.262], [5.548, 6.995, 7.067], [3.584, 1.217, 8.008], [4.119, 2.137, 15.167], [3.217, 6.475, 8.773], [9.989, 5.194, 10.78], [3.874, 3.273, 12.869], [5.142, 2.12, 10.021], [8.535, 10.296, 11.072], [7.663, 2.607, 9.414], [2.497, 7.604, 7.862], [4.297, 1.855, 13.569], [8.548, 8.969, 6.105], [0.393, 4.509, 6.841], [8.125, 1.839, 14.58], [6.854, 7.806, 7.579], [10.115, 5.268, 9.204], [3.618, 1.727, 9.565], [8.283, 8.852, 11.831], [9.142, 8.653, 8.675], [6.147, 5.694, 6.305], [2.276, 0.732, 5.875], [8.913, 0.657, 7.642], [0.751, 4.52, 11.5], [10.33, 0.14, 5.497], [3.344, 0.624, 13.099], [8.212, 4.478, 7.548], [2.876, 10.213, 11.851], [4.796, 1.503, 5.725], [8.743, 4.3, 11.214], [2.027, 4.667, 6.795], [2.869, 6.591, 10.354], [9.528, 7.283, 13.666], [2.772, 3.058, 9.947], [0.05, 9.358, 9.095], [6.161, 3.277, 9.557], [3.042, 0.564, 10.485], [9.97, 10.412, 10.259], [1.545, 6.984, 12.449], [6.69, 4.342, 7.006], [7.545, 0.778, 5.381], [4.416, 7.71, 6.11], [2.776, 3.269, 6.385], [7.342, 1.89, 13.184], [5.593, 3.934, 8.148], [2.401, 5.958, 5.827], [9.656, 5.201, 7.657], [9.346, 6.672, 7.046], [7.066, 3.492, 12.891], [8.824, 0.057, 6.11], [0.709, 7.09, 13.864], [1.973, 8.093, 11.26], [1.032, 8.335, 9.912], [1.202, 10.078, 6.202], [2.55, 5.073, 8.283], [4.798, 6.534, 8.427], [1.035, 9.719, 18.897], [9.657, 6.73, 11.159], [6.364, 1.635, 6.138], [6.189, 4.493, 10.662], [6.475, 1.238, 7.72], [7.323, 4.679, 11.842], [3.366, 1.736, 6.492], [7.773, 1.135, 8.704], [0.888, 9.844, 7.793], [8.664, 7.331, 12.262], [8.456, 7.984, 7.37], [6.737, 3.186, 5.893], [0.937, 7.025, 18.991], [7.481, 0.03, 9.847], [1.851, 8.677, 5.609], [4.644, 3.106, 20.365], [4.586, 2.191, 24.193], [9.909, 9.848, 20.981], [7.939, 3.186, 20.578], [1.073, 8.399, 20.517], [2.835, 1.042, 24.617], [6.707, 8.419, 16.895], [2.932, 7.41, 20.576], [2.833, 10.108, 23.09], [6.339, 10.107, 23.088], [9.779, 7.325, 20.792], [4.586, 3.444, 22.611], [1.076, 1.768, 19.052], [6.338, 8.734, 24.558], [9.836, 8.733, 24.569], [8.097, 8.696, 22.606], [6.604, 0.537, 16.529], [2.834, 6.295, 24.618], [6.348, 9.74, 20.998], [4.586, 0.719, 22.802], [9.834, 4.853, 23.094], [8.086, 5.972, 22.798], [6.337, 1.042, 24.616], [1.221, 8.363, 14.71], [7.993, 8.41, 20.558], [4.586, 7.441, 24.19], [0.865, 4.747, 16.44], [1.078, 8.695, 22.606], [8.088, 3.446, 22.609], [8.112, 6.993, 18.902], [4.373, 9.785, 18.722], [6.361, 2.086, 20.34], [1.085, 0.723, 22.801], [2.833, 4.855, 23.096], [4.585, 5.969, 22.803], [1.098, 3.251, 20.458], [2.894, 2.085, 20.739], [6.338, 3.483, 24.564], [2.788, 7.753, 17.181], [8.088, 0.722, 22.798], [9.285, 8.965, 16.269], [9.913, 4.602, 20.958], [1.085, 3.444, 22.614], [2.832, 8.735, 24.558], [6.336, 6.294, 24.617], [8.088, 2.189, 24.192], [6.336, 4.856, 23.093], [6.416, 5.805, 19.254], [4.587, 8.694, 22.606], [5.996, 2.962, 16.773], [2.827, 9.873, 20.926], [4.666, 1.08, 16.801], [0.913, 4.463, 18.762], [10.398, 3.147, 16.087], [4.31, 9.652, 15.924], [8.088, 7.441, 24.189], [2.74, 4.592, 20.845], [9.832, 3.481, 24.568], [9.971, 0.567, 19.335], [2.794, 0.629, 19.26], [1.082, 7.442, 24.19], [2.558, 0.573, 17.091], [9.833, 6.29, 24.618], [9.836, 10.103, 23.092], [9.836, 1.038, 24.619], [1.084, 5.97, 22.802], [4.689, 8.645, 20.401], [8.117, 4.347, 18.955], [6.344, 4.593, 20.97], [9.786, 5.844, 19.307], [2.836, 3.484, 24.569], [1.085, 2.188, 24.196], [1.54, 9.357, 16.493], [4.222, 1.959, 18.58], [2.801, 4.49, 11.453], [9.072, 1.076, 17.563], [1.418, 9.544, 12.076], [4.732, 4.574, 18.926], [7.404, 6.246, 12.383], [9.632, 2.084, 20.569], [0.916, 5.716, 14.689], [8.092, 6.676, 16.105], [8.299, 2.934, 16.369], [8.226, 1.001, 12.126], [9.829, 5.846, 17.132], [4.913, 4.556, 16.162], [4.86, 7.218, 18.698], [2.85, 5.922, 19.0], [5.813, 1.336, 13.252], [6.306, 7.266, 20.698], [7.894, 4.818, 15.278], [2.863, 4.82, 16.833], [8.269, 9.714, 19.007], [4.677, 8.082, 16.818], [4.836, 6.781, 15.533], [6.475, 5.687, 17.206], [7.96, 9.913, 17.142]]}, "structure_after_r2SCAN": {"cell_angstrom": [10.5, 10.5, 30.0], "elements": "O Si Si O O Si Si O O Si O O Si O O O O O Si O O O O O O O O O Si O O Si O O O Si Si O O O Si O O O Si O O Si O O Si Si Si O Si O O O O Si O O Si Si Si O Si Si O O O O Hf Hf O Hf Hf O O O Hf Hf O O O O O O O O O O Hf O O O Hf Hf Hf O O O O O O Hf O Hf O O O O O O O O O Hf Hf Hf O O O Hf O O O Hf O O Hf Hf Hf O O Hf O O Hf O O Hf O Hf Ce O Ce O O O O O O Ce Ce O O Ce O Ce O O O O O Nb O O Nb", "tags": "1000101111101001001100001010101011101111000010000101110001101010001001101211121122121222121222211212211122211212112222212111111212112122221111221111111111111111111111111", "positions_angstrom": [[3.541, 8.733, 11.449], [2.773, 7.508, 6.262], [5.548, 6.995, 7.067], [3.584, 1.217, 8.008], [4.293, 2.134, 15.162], [3.217, 6.475, 8.773], [10.02, 5.197, 10.777], [3.9, 3.204, 12.825], [5.159, 2.14, 10.023], [8.556, 10.305, 11.055], [7.679, 2.61, 9.408], [2.497, 7.604, 7.862], [4.373, 1.814, 13.572], [8.548, 8.969, 6.105], [0.393, 4.509, 6.841], [8.2, 1.819, 14.526], [6.854, 7.806, 7.579], [10.115, 5.268, 9.204], [3.644, 1.728, 9.565], [8.325, 8.866, 11.832], [9.142, 8.653, 8.675], [6.147, 5.694, 6.305], [2.276, 0.732, 5.875], [8.913, 0.657, 7.642], [0.807, 4.535, 11.468], [10.33, 0.14, 5.497], [3.405, 0.58, 13.131], [8.212, 4.478, 7.548], [2.917, 10.206, 11.863], [4.796, 1.503, 5.725], [8.79, 4.296, 11.241], [2.027, 4.667, 6.795], [2.873, 6.579, 10.354], [9.587, 7.308, 13.656], [2.793, 3.062, 9.941], [0.05, 9.358, 9.095], [6.184, 3.288, 9.554], [3.09, 0.574, 10.507], [9.985, 10.425, 10.239], [1.563, 6.999, 12.44], [6.69, 4.342, 7.006], [7.545, 0.778, 5.381], [4.416, 7.71, 6.11], [2.776, 3.269, 6.385], [7.392, 1.894, 13.15], [5.593, 3.934, 8.148], [2.401, 5.958, 5.827], [9.656, 5.201, 7.657], [9.346, 6.672, 7.046], [7.077, 3.5, 12.891], [8.824, 0.057, 6.11], [0.769, 7.12, 13.875], [1.984, 8.109, 11.257], [1.036, 8.334, 9.912], [1.202, 10.078, 6.202], [2.55, 5.073, 8.283], [4.798, 6.534, 8.427], [1.218, 9.796, 18.85], [9.687, 6.73, 11.156], [6.364, 1.635, 6.138], [6.243, 4.511, 10.653], [6.475, 1.238, 7.72], [7.365, 4.686, 11.85], [3.366, 1.736, 6.492], [7.773, 1.135, 8.704], [0.888, 9.844, 7.793], [8.707, 7.346, 12.258], [8.456, 7.984, 7.37], [6.737, 3.186, 5.893], [1.093, 7.12, 18.951], [7.486, 0.024, 9.841], [1.851, 8.677, 5.609], [4.798, 3.214, 20.32], [4.762, 2.279, 24.152], [10.1, 9.938, 20.923], [8.085, 3.286, 20.544], [1.235, 8.48, 20.486], [3.011, 1.13, 24.576], [6.897, 8.43, 16.797], [3.108, 7.514, 20.52], [3.009, 10.196, 23.048], [6.514, 10.195, 23.046], [9.946, 7.404, 20.768], [4.762, 3.532, 22.57], [1.253, 1.847, 19.029], [6.514, 8.822, 24.516], [10.012, 8.821, 24.528], [8.273, 8.784, 22.565], [6.84, 0.578, 16.557], [3.01, 6.383, 24.577], [6.524, 9.835, 20.942], [4.762, 0.807, 22.761], [10.009, 4.941, 23.052], [8.261, 6.06, 22.757], [6.513, 1.13, 24.575], [1.316, 8.384, 14.706], [8.154, 8.491, 20.532], [4.761, 7.529, 24.148], [1.004, 4.763, 16.468], [1.254, 8.783, 22.565], [8.264, 3.534, 22.568], [8.274, 7.087, 18.876], [4.586, 9.923, 18.64], [6.515, 2.196, 20.249], [1.261, 0.811, 22.759], [3.008, 4.943, 23.055], [4.76, 6.057, 22.762], [1.273, 3.344, 20.421], [3.067, 2.17, 20.714], [6.513, 3.571, 24.523], [2.946, 7.871, 17.138], [8.264, 0.81, 22.756], [9.476, 8.883, 16.266], [10.094, 4.682, 20.915], [1.261, 3.532, 22.572], [3.008, 8.823, 24.516], [6.512, 6.382, 24.575], [8.264, 2.277, 24.15], [6.512, 4.944, 23.052], [6.578, 5.909, 19.22], [4.763, 8.782, 22.565], [6.176, 2.956, 16.772], [3.014, 9.964, 20.872], [4.882, 1.093, 16.84], [1.074, 4.542, 18.702], [10.549, 3.175, 16.067], [4.577, 9.72, 15.853], [8.263, 7.529, 24.148], [2.908, 4.682, 20.78], [10.007, 3.569, 24.526], [10.144, 0.64, 19.273], [2.961, 0.724, 19.234], [1.258, 7.53, 24.149], [2.746, 0.599, 17.049], [10.008, 6.378, 24.577], [10.012, 10.191, 23.05], [10.012, 1.126, 24.577], [1.259, 6.058, 22.761], [4.869, 8.761, 20.348], [8.274, 4.454, 18.918], [6.496, 4.693, 20.923], [9.948, 5.933, 19.286], [3.012, 3.572, 24.528], [1.261, 2.276, 24.154], [1.625, 9.431, 16.501], [4.358, 2.077, 18.535], [2.846, 4.477, 11.457], [9.397, 0.989, 17.387], [1.442, 9.569, 12.057], [4.897, 4.675, 18.848], [7.451, 6.253, 12.396], [9.753, 2.17, 20.448], [0.966, 5.751, 14.699], [8.279, 6.674, 16.052], [8.443, 2.875, 16.33], [8.279, 1.042, 12.071], [9.984, 5.9, 17.112], [5.078, 4.582, 16.208], [5.033, 7.334, 18.634], [3.017, 6.037, 18.952], [5.876, 1.307, 13.19], [6.458, 7.358, 20.663], [7.999, 4.789, 15.271], [3.013, 4.885, 16.778], [8.424, 9.803, 18.978], [4.85, 8.139, 16.736], [4.935, 6.8, 15.482], [6.616, 5.77, 17.161], [8.164, 9.893, 17.113]]}, "run_times": ["melt and quench of 2 cells with the learned potential PET-MAD, 64 runs (169 atoms): 2,095 to 5,695 s each on 4 vCPUs (AMD EPYC, Intel Xeon).", "r²SCAN relaxation, 127 runs (169 atoms): 546 to 6,864 s each on 16 vCPUs (AMD EPYC, Intel Xeon).", "HSE06 single point, 4 runs (169 atoms): 672 to 1,962 s each on 16 vCPUs (AMD EPYC, Intel Xeon).", "r²SCAN relaxation, with no result as it passed its time limit: 21,604 s on 16 vCPUs (Intel Xeon)."]}